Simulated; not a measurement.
{"formula": "K6InSn2", "space_group": "R-3m", "property": "relaxed structure and formation energy", "method": {"name": "r²SCAN", "program": "dft", "known_error": "On alloys and other crystals with few anions or none in our tests, it missed measured formation enthalpies by 0.05 eV per atom and volumes by 1.5% on average. Its competing phases and elements may have used any of our builds. Put on one zero, their energies agreed within 0.13 meV per atom in nine of ten, but about one magnetic run in fifty ended in another state."}, "notes": ["A learned potential took the relaxation's first steps, and DFT finished it. No distortion of lower symmetry was looked for, except any that an order of spins or orbitals brings, so the crystal may be unstable against one.", "The values with spin–orbit coupling rest on a further run, with no atom moved. All the others leave it out.", "The hull is built from a list of measured and predicted phases of these elements, in the same method. Most of those were relaxed by a learned potential and then loosely by DFT, which in a few left the potential's cell as it was.", "The states at the Fermi level are averaged over about 0.1 eV.", "A label such as K1 counts that element's sites, in the structure's order.", "The formation energy is relative to bcc K, tetragonal In and grey Sn.", "Our list of phases has no other structure of this formula, so none was compared.", "r²SCAN puts grey tin, the reference for Sn, about 0.1 eV per atom too far below white tin, the metal (against the real difference in Mehl et al., arXiv:2010.07168). So a metal's formation energy can be about 0.1 eV too high for each Sn atom, as our fit to measured intermetallics also finds, with a wide scatter. That changes its energy above the hull only where elemental Sn is a competing phase."], "structure": {"cell": {"a": 6.304, "c": 33.792}, "sites": [["K", "6c", 0, 0, 0.1895], ["K", "6c", 0, 0, 0.3002], ["K", "6c", 0, 0, 0.4216], ["In", "3a", 0, 0, 0], ["Sn", "6c", 0, 0, 0.0825]], "relaxed_in": "r²SCAN", "before_relaxation": {"source": "a calculated one from the Alexandria database", "space_group": "R-3m", "cell": {"a": 6.323, "c": 34.094}, "sites": [["K", "6c", 0, 0, 0.1895], ["K", "6c", 0, 0, 0.3004], ["K", "6c", 0, 0, 0.4232], ["In", "3a", 0, 0, 0], ["Sn", "6c", 0, 0, 0.0828]]}}, "values": {"formation_energy_eV_per_atom": -0.221, "energy_above_hull_meV_per_atom": 0, "cohesive_energy_eV_per_atom": 1.78, "band_gap_eV": 0.0, "states_at_fermi_level_per_eV_per_atom": 0.36, "unenhanced_sommerfeld_coefficient_mJ_per_K2_per_mol_of_atoms": 0.84, "density_g_per_cm3": 2.51, "volume_Å3_per_atom": 43.08, "magnetic_order": "none", "formation_energy_with_spin_orbit_eV_per_atom": -0.223, "band_gap_with_spin_orbit_eV": 0.0, "states_at_fermi_level_with_spin_orbit_per_eV_per_atom": 0.36, "dimensions_of_bonding": 3, "is_polar": false, "nearest_neighbours_Å": {"In–Sn": 2.79, "K–Sn": 3.62, "K–K": 3.74}, "neighbours": {"K1": "4 Sn (1 at 3.62 and 3 at 4.19 Å) and 7 K (1 at 3.74, 3 at 3.95 and 3 at 4.09 Å)", "K2": "8 K at 3.74 to 4.27 Å, 3 In at 3.81 Å and 3 Sn at 4.00 Å", "K3": "3 Sn at 3.64 Å and 7 K (6 at 4.09 and 1 at 4.10 Å)", "In": "2 Sn at 2.79 Å (180° apart) and 6 K at 3.81 Å", "Sn": "1 In at 2.79 Å and 10 K at 3.62 to 4.19 Å"}, "lowest_mixture_of_other_formulas": [{"formula": "KSn", "space_group": "I4_1/acd", "share_of_atoms": 0.444, "formation_energy_eV_per_atom": -0.374, "structure_is_from": "the Materials Project"}, {"formula": "K", "share_of_atoms": 0.333}, {"formula": "KIn", "space_group": "Cmce", "share_of_atoms": 0.222, "formation_energy_eV_per_atom": -0.24, "structure_is_by_analogy": true}], "energy_above_that_mixture_meV_per_atom": -1}, "notes_on_the_results": {"notes": ["The relaxed crystal is itself among the listed phases, one from Alexandria.", "No moments survive from a start with parallel spins."]}, "run_times": {"relaxation_and_ground_state": ["The learned potential PET-MAD, first guess at the structure, which DFT may not use (9 atoms): 12 s on 4 vCPUs (AMD EPYC).", "r²SCAN single point, 3 runs (9 atoms): from 9 s (108 k-points, light settings) to 13 s (32 k-points, spin-polarised) on 4 vCPUs (Intel Xeon), summing to 34 s.", "r²SCAN relaxation, 2 runs (9 atoms): 9 s (108 k-points, 6 steps) and 12 s (256 k-points, 4 steps) on 16 vCPUs (Intel Xeon).", "r²SCAN single point with band energies (9 atoms, 196 k-points, bands at 80 k-points): 12 s on 16 vCPUs (Intel Xeon).", "r²SCAN single point with density of states (9 atoms, 50 k-points, 400-point k-mesh for the density of states): 12 s on 4 vCPUs (Intel Xeon).", "r²SCAN+SOC single point with density of states (9 atoms, 50 k-points, 400-point k-mesh for the density of states): 18 s on 16 vCPUs (Intel Xeon).", "Together these used 17 vCPU-minutes."]}}